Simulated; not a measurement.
{"material": "amorphous Ge₃₃Te₃₅Se₃₂", "nominal_atomic_percent": {"Ge": 33.0, "Se": 32.0, "Te": 35.0}, "how_its_cells_were_made": "A learned potential (a NEP) cooled 6 melts of about 100 atoms (starting temperature 1200 K) at 0.7 K/ps, under 0.3 GPa, and another, PET-MAD, annealed them. VASP, in r²SCAN+rVV10 without spin, then relaxed each glass's atoms and volume at 0 K. The melts were cooled under a load, which was chosen to bring six trial glasses near their measured densities. So fast a quench leaves more disorder than a real glass has, and the composition may really crystallise or unmix.", "cells": 6, "density": {"method": "The volume that VASP's r²SCAN+rVV10 gave after the learned potential's quench.", "known_error": "It was about 4% under the measured density in 32 chalcogenide glasses and films.", "g_per_cm3": 4.9}, "thermal_conductivity": {"method": "Calculated by the harmonic theory of Allen and Feldman, in r²SCAN+rVV10 without spin, by our plane-wave PAW DFT code. That relaxed each cell's atoms again at its volume, to 0.003 eV/Å, and found its force constants by perturbation theory, at 300 eV and Γ. They were interpolated to 4×4×4 wavevectors, with the long-ranged forces of the Born charges. Those forces are left out in cell 1, where the filled and empty levels at that k-point, which may be a defect's, lie within 0.5 eV, and the levels there are smeared by 0.05 eV. A mode's diffusivity sums its couplings to the others by the heat flux, and we gave that sum's delta function a Gaussian's standard deviation of 0.33 to 0.34 meV, which is four spacings of the lower half of the modes. The modes have Bose–Einstein statistics, and the structure is frozen at every temperature. Anharmonicity, the long free paths of sound waves, any electrons' heat and a film's interfaces are left out.", "known_error": "It usually reads low, and it failed its check on changes. For about 35 chalcogenide glasses and films at room temperature, it gave a median of about 0.75 of the measured value, and 0.6 to 1.15 for eight in ten. Most bulk selenides read about 0.7, as did Ge₂Sb₂Te₅, the best-measured film, while one laboratory's films and two Te-rich glasses mostly read high. It followed the changes among bulk Ge–Ga–Se glasses, but among like tellurides it did worse than assuming none. Other temperatures are unchecked, and many such glasses soften or crystallise below 600 K.", "numerical_tests": "In tests on about ten chalcogenide cells, another k-point moved the value at 300 K by up to 4%, and the recommended 500 eV by about 1% at most. Leaving out the Born charges' forces lowered it by 2 to 6%. VASP's force constants, with our own sum, gave 7% more in one cell. Twice the atoms moved GeSe₂'s by −1 ± 3%.", "at_300_k_w_per_m_k": 0.135, "its_standard_error_over_the_cells": 0.002, "by_cell_at_300_k_w_per_m_k": {"1": 0.14, "2": 0.138, "3": 0.141, "4": 0.131, "5": 0.131, "6": 0.127}, "thermal_diffusivity_at_300_k_mm2_per_s": 0.108, "by_temperature_w_per_m_k": {"100 K": 0.125, "150 K": 0.13, "200 K": 0.133, "250 K": 0.134, "300 K": 0.135, "400 K": 0.136, "500 K": 0.136, "600 K": 0.136}}, "minimum_thermal_conductivity": {"method": "Cahill and Pohl's formula, for comparison, with the speeds of sound from Voigt's averages of VASP's r²SCAN+rVV10 elastic constants. For those a learned potential proposed how the ions follow a strain.", "known_error": "It reads high. For about 35 chalcogenides, the value at 300 K was a median 1.3 times the measured one, and 1.1 to 2.1 for eight in ten. Such cells' Young's moduli average about 14% under the measured ones, so the speeds are probably a little low.", "longitudinal_and_transverse_speeds_km_per_s": [2.3, 1.25], "at_300_k_w_per_m_k": 0.26, "at_high_temperature_w_per_m_k": 0.27}, "thermodynamics": {"method": "Our harmonic sums over the same r²SCAN+rVV10 modes of our DFT code, at constant volume.", "known_error": "They weren't checked against measurements. They leave out anharmonicity, expansion, the glass transition and the configurational entropy.", "heat_capacity_j_per_g_k": {"100 K": 0.195, "150 K": 0.227, "200 K": 0.242, "250 K": 0.25, "300 K": 0.254, "400 K": 0.259, "500 K": 0.261, "600 K": 0.263}, "vibrational_entropy_at_300_k_j_per_k_and_mole_of_atoms": 43.5, "zero_point_energy_mev_per_atom": 24.1}, "vibrations": {"method": "Our sums over the same harmonic r²SCAN+rVV10 modes and Allen–Feldman diffusivities of our DFT code, with the cells pooled. A participation ratio is 1 where all atoms share a mode's energy equally.", "known_error": "They weren't checked against measurements. In four cells of various glasses, VASP's wavenumbers agreed within about 5 cm⁻¹ (root mean square). So small a cell describes the lowest band poorly, and overstates a localised mode's participation ratio.", "columns": ["per cent of the modes", "their mean diffusivity in mm²/s", "per cent of the conductivity at 300 K", "their mean participation ratio at Γ", "per cent of the infrared intensity at Γ, by the Born charges of cells 2, 3, 4, 5 and 6"], "by_wavenumber_per_cm": {"0 to 20": [2.5, 0.486, 11.7, 0.32, 0.2], "20 to 40": [9.4, 0.272, 24.7, 0.42, 1.6], "40 to 60": [12.4, 0.194, 23.1, 0.43, 2.7], "60 to 80": [13.4, 0.146, 18.7, 0.45, 4.4], "80 to 100": [11.0, 0.098, 10.2, 0.4, 5.4], "100 to 120": [6.5, 0.067, 4.1, 0.3, 5.2], "120 to 140": [4.9, 0.028, 1.3, 0.17, 4.9], "140 to 160": [4.9, 0.02, 0.9, 0.14, 4.7], "160 to 180": [5.7, 0.019, 1.0, 0.12, 6.3], "180 to 200": [4.4, 0.013, 0.5, 0.1, 7.3], "200 to 220": [4.9, 0.017, 0.7, 0.08, 11.4], "220 to 240": [5.6, 0.022, 1.1, 0.1, 14.4], "240 to 260": [5.0, 0.021, 0.9, 0.11, 13.7], "260 to 280": [4.8, 0.017, 0.7, 0.1, 9.5], "280 to 300": [3.8, 0.012, 0.4, 0.09, 6.1], "300 to 320": [0.9, 0.003, 0.0, 0.04, 2.2]}}, "dielectric_response": {"method": "Perturbation theory in r²SCAN+rVV10 by our DFT code, on one shifted k-point, with the ions' part from the harmonic modes at Γ. One soft mode can dominate that part in a cell, so these are medians over cells 2, 3, 4, 5 and 6.", "known_error": "These weren't checked against measurements, and defect levels in a quenched cell's gap can inflate them. In 99 chalcogenide cells the electronic constant was a median 6% above that of a method in VASP, and the static one 9%. In cells 3, 4 and 6, the program warned that the k-points may be too few for this response.", "electronic_dielectric_constant": 10.7, "static_dielectric_constant": 16.6, "mean_born_charges_e": {"Ge": 2.24, "Se": -1.59, "Te": -0.63}}, "run_times": ["r²SCAN+rVV10 relaxation, perturbation theory and Allen–Feldman sums in our DFT code (100 atoms): 1,150 s on 16 vCPUs (AMD EPYC).", "r²SCAN+rVV10 relaxation, perturbation theory with a field and Allen–Feldman sums in our DFT code, 5 runs (100 atoms): 1,156 to 2,520 s each on 16 vCPUs (AMD EPYC)."]}